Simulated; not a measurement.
{"formula": "Y2AgIn8", "space_group": "P4/mmm", "property": "relaxed structure and formation energy", "method": {"name": "r²SCAN", "program": "dft", "known_error": "On alloys and other crystals with few anions or none in our tests, it missed measured formation enthalpies by 0.05 eV per atom and volumes by 1.5% on average. Its competing phases and elements may have used any of our builds. Put on one zero, their energies agreed within 0.13 meV per atom in nine of ten, but about one magnetic run in fifty ended in another state."}, "notes": ["A learned potential took the relaxation's first steps, and DFT finished it. No distortion of lower symmetry was looked for, except any that an order of spins or orbitals brings, so the crystal may be unstable against one.", "The hull is built from a list of measured and predicted phases of these elements, in the same method. Most of those were relaxed by a learned potential and then loosely by DFT, which in a few left the potential's cell as it was.", "In our tests the cohesive energies of 22 transition metals missed by 0.4 eV per atom on average, and a compound carries its elements' errors in proportion.", "The states at the Fermi level are averaged over about 0.1 eV.", "A label such as In1 counts that element's sites, in the structure's order.", "The formation energy is relative to hcp Y (ferromagnetic in r²SCAN, unlike the real metal; the moments lower that metal by about 40 meV per Y atom), fcc Ag and tetragonal In.", "Our list of phases has no other structure of this formula, so none was compared."], "values": {"formation_energy_eV_per_atom": -0.378, "energy_above_hull_meV_per_atom": 24, "cohesive_energy_eV_per_atom": 3.13, "band_gap_eV": 0.0, "states_at_fermi_level_per_eV_per_atom": 0.37, "unenhanced_sommerfeld_coefficient_mJ_per_K2_per_mol_of_atoms": 0.86, "density_g_per_cm3": 7.4, "volume_Å3_per_atom": 24.58, "magnetic_order": "none", "dimensions_of_bonding": 3, "is_polar": false, "nearest_neighbours_Å": {"Ag–In": 2.84, "In–In": 3.13, "Y–In": 3.25}, "neighbours": {"Y": "12 In (8 at 3.25 and 4 at 3.36 Å)", "Ag": "8 In at 2.84 Å [cube]", "In1": "4 Y at 3.25 Å and 8 In (4 at 3.29 and 4 at 3.36 Å) [cuboctahedron]", "In2": "8 In (4 at 3.21 and 4 at 3.29 Å) and 4 Y at 3.36 Å [cuboctahedron]", "In3": "2 Ag at 2.84 Å (113° apart), 7 In (1 at 3.13, 2 at 3.21 and 4 at 3.36 Å) and 2 Y at 3.25 Å"}, "shortest_distances_of_other_pairs_Å": {"Y–Ag": 3.78}, "lowest_mixture_of_other_formulas": [{"formula": "YIn3", "space_group": "Pm-3m", "share_of_atoms": 0.727, "formation_energy_eV_per_atom": -0.528, "structure_is_from": "the Materials Project"}, {"formula": "AgIn2", "space_group": "Fm-3m", "share_of_atoms": 0.273, "formation_energy_eV_per_atom": -0.066, "structure_is_by_analogy": true}], "energy_above_that_mixture_meV_per_atom": 24}, "structure": {"cell": {"a": 4.749, "c": 11.987}, "sites": [["Y", "2g", 0, 0, 0.3154], ["Ag", "1a", 0, 0, 0], ["In", "2e", 0, 0.5, 0.5], ["In", "2h", 0.5, 0.5, 0.3103], ["In", "4i", 0, 0.5, 0.1307]], "relaxed_in": "r²SCAN", "before_relaxation": {"source": "a calculated one from the Alexandria database", "space_group": "P4/mmm", "cell": {"a": 4.74, "c": 12.289}, "sites": [["Y", "2g", 0, 0, 0.3132], ["Ag", "1a", 0, 0, 0], ["In", "2e", 0, 0.5, 0.5], ["In", "2h", 0.5, 0.5, 0.3123], ["In", "4i", 0, 0.5, 0.1325]]}}, "notes_on_the_results": {"notes": ["The AgIn₂ in the mixture lies 19 meV per atom below a measured form, which is in space group I4/mcm (COD 1509415).", "The relaxed crystal is itself among the listed phases, one from Alexandria.", "No lower state came from starting with parallel or opposed spins."]}, "run_times": {"relaxation_and_ground_state": ["The learned potential PET-MAD, first guess at the structure, which DFT may not use (11 atoms): 13 s on 4 vCPUs (AMD EPYC).", "r²SCAN single point, 6 runs (11 atoms): from 8 s (128 k-points, light settings) to 21 s (128 k-points, spin-polarised, light settings) on 4 vCPUs (AMD EPYC), summing to 94 s.", "r²SCAN single point, 4 runs (22 atoms, 64 k-points, spin-polarised, light settings): 11 to 20 s each on 16 vCPUs (AMD EPYC), summing to 58 s.", "r²SCAN relaxation, 2 runs (11 atoms): 9 s (128 k-points, 5 steps) and 13 s (324 k-points, 4 steps) on 16 vCPUs (AMD EPYC).", "r²SCAN single point with band energies (11 atoms, 196 k-points, bands at 104 k-points): 10 s on 16 vCPUs (AMD EPYC).", "Together these used 31 vCPU-minutes."]}}